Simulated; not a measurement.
{"formula": "PdAuSb4", "space_group": "P2_1/c", "property": "electric field gradients and quadrupole couplings", "method": {"name": "r²SCAN", "program": "dft", "known_error": "In our tests on 74 crystals, 83 quadrupole couplings of various elements lay typically 10% from the measured ones, and within 25% four times in five, though small ones can be far off."}, "notes": ["Spin–orbit coupling is left out, which can move the gradients at and beside Au and Sb. In our tests it moved some heavy elements' by next to nothing, and Bi's in Bi₂Se₃ by over half."], "caution": "Some of these results are doubtful; see the notes after them.", "structure": {"cell": {"a": 6.625, "b": 6.626, "c": 6.624, "beta": 90.25}, "sites": [["Pd", "2a", 0, 0, 0], ["Au", "2d", 0.5, 0, 0.5], ["Sb", "4e", 0.1168, 0.1287, 0.3716], ["Sb", "4e", 0.3681, 0.6206, 0.3795]], "relaxed_in": "r²SCAN", "starting_structure": "a calculated one from the Alexandria database"}, "values": {"sites": null}, "ground_state": {"method": "r²SCAN", "program": "dft", "energy_above_hull_meV_per_atom": 0, "magnetic_order": "none"}, "notes_on_the_results": {"notes": ["The gradients are for atoms at rest. Vzz is the tensor's principal value of largest size, in 10²¹ V/m², and η its asymmetry. C_Q is the size of eQVzz/h, for ¹⁹⁷Au, which has spin 3/2 and Q = +547 mb (Stone, IAEA, INDC(NDS)-0833, 2021). A site's number counts its element's sites in the structure's order. None is given as a value, since a gradient at Au didn't settle.", "The gradient at Au didn't settle, since its Vzz of about −1.02 changes by 0.27 on a coarser mesh of k-points.", "Vzz at other sites: Pd −1.92, Sb1 −7.05, Sb2 −6.06 (with η = 0.96, so of unsure sign).", "At another element's site that isn't called unsure, a coarser mesh of k-points may change the gradient by up to a quarter, or by 0.04 × 10²¹ V/m² where it is small."]}, "run_times": {"this_property": ["r²SCAN single point with electric field gradients, 2 runs (12 atoms, 800 eV cutoff): 58 s (320 k-points) and 98 s (640 k-points) on 16 vCPUs (AMD EPYC)."]}}